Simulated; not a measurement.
{"formula": "Sc4BBr6", "space_group": "Pbam", "property": "electric field gradients and quadrupole couplings", "method": {"name": "r²SCAN+rVV10", "program": "dft", "known_error": "In our tests on 74 crystals, 83 quadrupole couplings of various elements lay typically 10% from the measured ones, and within 25% four times in five, though small ones can be far off."}, "notes": ["The gradients are for atoms at rest. Vzz is the tensor's principal value of largest size. A coupling is the size of eQVzz/h, for the isotope's tabulated quadrupole moment Q (Stone, IAEA, INDC(NDS)-0833, 2021). A site's number counts its element's sites in the structure's order."], "caution": "Some of these results are doubtful; see the notes after them.", "structure": {"cell": {"a": 12.322, "b": 12.694, "c": 3.703}, "sites": [["Sc", "4g", 0.1245, 0.1401, 0], ["Sc", "4h", 0.0984, 0.9176, 0.5], ["B", "2a", 0, 0, 0], ["Br", "4g", 0.2263, 0.8132, 0], ["Br", "4h", 0.0243, 0.2623, 0.5], ["Br", "4h", 0.2363, 0.5624, 0.5]], "relaxed_in": "r²SCAN+rVV10", "starting_structure": "a guess, made by putting other elements into another crystal's structure, and relaxing or resizing it with learned potentials"}, "values": {"sites": {"Sc1": {"Vzz_1e21_V_per_m2": -3.86, "asymmetry": 0.12, "isotope": "45Sc", "quadrupole_coupling_size_MHz": 20.5, "highest_NQR_line_MHz": 4.4}, "Sc2": {"Vzz_1e21_V_per_m2": 3.48, "asymmetry": 0.17, "isotope": "45Sc", "quadrupole_coupling_size_MHz": 18.5, "highest_NQR_line_MHz": 3.95}, "B": {"Vzz_1e21_V_per_m2": -0.21, "asymmetry": 0.44, "isotope": "11B", "quadrupole_coupling_size_MHz": 0.207, "highest_NQR_line_MHz": 0.107}, "Br1": {"Vzz_1e21_V_per_m2": 14.7, "asymmetry": 0.95, "Vzz_axis": "towards a neighbouring Sc", "isotope": "79Br", "quadrupole_coupling_size_MHz": 110, "highest_NQR_line_MHz": 62.6}, "Br2": {"Vzz_1e21_V_per_m2": -4.89, "asymmetry": 0.91, "Vzz_axis": "at 77° to its shortest bond (to Sc)", "isotope": "79Br", "quadrupole_coupling_size_MHz": 36.5, "highest_NQR_line_MHz": 20.6}, "Br3": {"Vzz_1e21_V_per_m2": -4.97, "asymmetry": 0.87, "Vzz_axis": "at 76° to its shortest bond (to Sc)", "isotope": "79Br", "quadrupole_coupling_size_MHz": 37.1, "highest_NQR_line_MHz": 20.8}}}, "ground_state": {"method": "r²SCAN+rVV10", "program": "dft", "energy_above_hull_meV_per_atom": 5, "magnetic_order": "none"}, "notes_on_the_results": {"notes": ["By Löwdin's projections, Br1's p orbital along the axis of Vzz holds 1.75 electrons, and the two across it 1.87 each on average; Br2's p orbital along the axis of Vzz holds 1.81 electrons, and the two across it 1.78 each on average; Br3's p orbital along the axis of Vzz holds 1.81 electrons, and the two across it 1.78 each on average. These counts move charge from anions to cations, so they compare only between sites with like neighbours, and to about 0.03 electron. In our tests an imbalance of under 0.2 electron followed the gradient poorly.", "At Sc1, Sc2 and B, a coarser mesh of k-points may change the gradient by up to a quarter, or by 0.04 × 10²¹ V/m² where it is small.", "Where the asymmetry is near 1, Vzz's sign and axis say little.", "The remaining notes are on the crystal's structure and ground state.", "The ground state's Fermi level lies about 0.3 eV above a gap of about 0.4 eV, with 2 electrons between them for every 22 atoms."]}, "run_times": {"this_property": ["r²SCAN+rVV10 single point with electric field gradients, 2 runs (22 atoms): 37 s (162 k-points) and 55 s (336 k-points) on 16 vCPUs (Intel Xeon).", "r²SCAN+rVV10 single point (22 atoms, 162 k-points): 33 s on 16 vCPUs (Intel Xeon).", "Together these used 33 vCPU-minutes."]}}